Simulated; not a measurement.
{"formula": "NiIr2", "space_group": "Immm", "property": "surface energy and work function", "of": {"face": "(0 1 1)", "termination": "half a plane of Ni, with Ir at 1.12 Å beneath it as cut"}, "method": {"name": "r²SCAN on a slab", "program": "dft", "known_error": "In our r²SCAN tests, work functions were 0.2 eV too low on average and up to 0.7 (37 faces of 16 crystals), and five elements' mean surface energies within 21% of measurement; compounds' are untested."}, "notes": ["The slab has no spin, so any moment that Ni would take up at the face is left out.", "The surface stress is rough: in our test on one face of a metal, it went from 0.8 to 1.9 N/m with the mesh and the thickness.", "The cut leaves half of one plane on each side, and a face that ends in a whole plane can have very different values.", "The cut breaks 42.7 Ni–Ir (2.63 Å) and 17.1 Ir–Ir (2.65 Å) bonds per nm², for the two new faces together.", "The slab is bare and stoichiometric. A learned potential (PET-OMat) chose its cut and starting positions, from which r²SCAN relaxed it. A reconstruction may have been missed, and no other thickness was tried.", "The values leave out spin–orbit coupling."], "structure": {"cell": {"a": 2.703, "b": 3.687, "c": 7.849}, "sites": [["Ni", "2a", 0, 0, 0], ["Ir", "4i", 0, 0, 0.3348]], "relaxed_in": "r²SCAN", "starting_structure": "a calculated one, made by putting other elements into a structure from the Materials Project or the Crystallography Open Database and relaxing it with the learned potential PET-OMat", "slab": {"atoms": 30, "thickness_A": 16.7, "surface_cell": {"a": 2.7, "b": 8.67, "gamma": 90.0}}}, "values": {"surface_energy_J_per_m2": 2.76, "work_function_eV": 5.02, "tensile_surface_stress_averaged_over_directions_N_per_m": 1.8, "outer_atoms_move_out_from_slab_middle_A": {"Ni": -0.19}}, "ground_state": {"method": "r²SCAN", "program": "dft", "energy_above_hull_meV_per_atom": 7, "magnetic_order": "none"}, "notes_on_the_results": {"notes": ["Another cut of this face gives 2.73 J/m², as the mean of its two sides."]}, "run_times": {"this_property": ["The learned potential PET-OMat, first guess at the structure, which DFT may not use (3 atoms): 8 s on 4 vCPUs (Intel Xeon).", "The learned potential PET-OMat, screening and relaxations of candidate slabs, 3 runs (at most 112 atoms): from 26 s (1 face) to 94 s (13 faces) on 16 vCPUs (AMD EPYC), summing to 2.4 min.", "r²SCAN relaxation in a fixed cell (21 atoms, 64 k-points, cell with vacuum, 4 steps): 50 s on 4 vCPUs (AMD EPYC 9R45).", "r²SCAN single point, 3 runs: from 12 s (6 atoms, 2,800 k-points) to 26 s (6 atoms, 2,720 k-points) on 16 vCPUs (AMD EPYC), summing to 61 s.", "r²SCAN single point (3 atoms, 4,320 k-points): 21 s on 4 vCPUs (Intel Xeon 6975P-C).", "r²SCAN relaxation in a fixed cell, 4 runs (cell with vacuum): from 26 s (12 atoms, 140 k-points, 4 steps) to 74 s (30 atoms, 70 k-points, 4 steps) on 16 vCPUs (Intel Xeon), summing to 3.0 min.", "r²SCAN single point, 3 runs: from 46 s (3 atoms, 4,800 k-points) to 73 s (12 atoms, 300 k-points, cell with vacuum) on 4 vCPUs (Intel Xeon), summing to 2.8 min.", "r²SCAN single point, 3 runs (cell with vacuum): from 29 s (24 atoms, 160 k-points) to 84 s (15 atoms, 240 k-points) on 16 vCPUs, summing to 2.7 min.", "Together these used 2.7 vCPU-hours.", "These runs were for 5 cuts of its faces together."]}}